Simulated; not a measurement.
{"formula": "CoPtCu", "space_group": "Pmmn", "property": "band gap", "method": {"name": "HSE06, without phonons or spin–orbit coupling", "program": "dft", "known_error": "In our tests HSE06 closed several narrow gaps, of up to 0.3 eV, and an optical one of 0.75 eV. A zero can also be false where the real crystal has a lower symmetry."}, "notes": ["The remaining notes are on the crystal's structure and ground state.", "r²SCAN puts the magnetic metals Cr, Fe and Co too low in energy beside many of their compounds, so one that has been made can seem unstable, most of all where that element is among its competing phases.", "r²SCAN can give a metal moments that are too large, or that the real one lacks, and can choose the wrong order."], "caution": "The crystal's structure or ground state is in some doubt; see the notes after the results.", "values": {"band_gap_eV": 0.0}, "structure": {"origin_choice": 2, "cell": {"a": 2.719, "b": 3.452, "c": 8.152}, "sites": [["Co", "2a", 0.25, 0.25, 0.072], ["Pt", "2a", 0.25, 0.25, 0.7525], ["Cu", "2a", 0.25, 0.25, 0.4228]], "relaxed_in": "r²SCAN", "starting_structure": "a calculated one from the Alexandria database"}, "ground_state": {"method": "r²SCAN", "program": "dft", "energy_above_hull_meV_per_atom": 61, "band_gap_eV": 0.0, "band_gap_with_spin_orbit_eV": 0.0, "magnetic_order": "antiferromagnetic", "kind_of_order_is_decided_in_this_method": false}, "notes_on_the_results": {"notes": ["The remaining notes are on the crystal's structure and ground state.", "The magnetic order is undecided, since the lowest states are too close to rank with confidence."]}, "run_times": {"this_property": ["HSE06 single point with band energies (12 atoms, 100 k-points, bands at 13 k-points, spin-polarised): 8.9 min on 16 vCPUs (AMD EPYC).", "HSE06 single point (12 atoms, 100 k-points, spin-polarised): 21 s on 16 vCPUs (AMD EPYC).", "Together these used 2.5 vCPU-hours."]}}